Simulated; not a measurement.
{"formula": "Ba2AuZn", "space_group": "P4/mmm", "property": "plasma frequency and Fermi velocity", "method": {"name": "r²SCAN", "program": "The DFT code and BoltzTraP2 26.3.1", "known_error": "In our tests on 28 metals, its plasma frequencies missed the measured ones by 13% in the median and were mostly too high, most of all in the magnets Fe and FeSn, at 1.7 and 2.6 times the measured."}, "notes": ["BoltzTraP2 interpolated the bands from 369 irreducible k-points. The sums over the Fermi surface are at 300 K, without spin–orbit coupling. The plasma frequency is Drude's, unscreened. All electrons are taken to have one mean free path λ, which isn't calculated. Correlations that make electrons heavier are left out."], "caution": "The crystal's structure or ground state is in some doubt; see the notes after the results.", "structure": {"cell": {"a": 4.035, "c": 8.056}, "sites": [["Ba", "2g", 0, 0, 0.2439], ["Au", "1c", 0.5, 0.5, 0], ["Zn", "1d", 0.5, 0.5, 0.5]], "relaxed_in": "r²SCAN", "starting_structure": "a calculated one from the Alexandria database"}, "values": {"plasma_frequency_eV": 4.65, "rms_fermi_velocity_1e5_m_per_s": 4.89, "resistivity_times_mean_free_path_1e-16_ohm_m2": 12.2, "lowest_plasma_frequency_eV": 4.61, "highest_plasma_frequency_eV": 4.75, "resistivity_times_mean_free_path_along_best_axis_1e-16_ohm_m2": 12.1, "resistivity_times_mean_free_path_along_worst_axis_1e-16_ohm_m2": 12.4}, "ground_state": {"method": "r²SCAN", "program": "dft", "energy_above_hull_meV_per_atom": 50, "magnetic_order": "none"}, "notes_on_the_results": {"notes": ["The plasma frequency is 4.61 eV in the ab plane and 4.75 along c, with a root mean square of 4.65. On their own k-mesh, these sums have 1.14 states per eV and atom at the Fermi level.", "The resistivity times λ is 12.1 × 10⁻¹⁶ Ω m² in the ab plane and 12.4 along c, with a harmonic mean of 12.2.", "The remaining notes are on the crystal's structure and ground state.", "Another structure of this formula, one from Alexandria in space group R3m, lies 44 meV per atom below the crystal."]}, "run_times": {"this_property": ["r²SCAN single point with band energies, 5 runs (4 atoms, 384 k-points): from 21 s (bands at 65 k-points) to 37 s (bands at 320 k-points) on 4 vCPUs (Intel Xeon), summing to 2.4 min.", "BoltzTraP2, band interpolation and Boltzmann transport, 3 runs (4 atoms): from 5 s (4 bands, 65 irreducible k-points) to 7 s (5 bands, 369 irreducible k-points) on 4 vCPUs (AMD EPYC), summing to 19 s.", "Together these used 11 vCPU-minutes."]}}